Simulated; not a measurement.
{"formula": "MgTiO3", "space_group": "R-3", "property": "vacancy", "of": {"defect": "O vacancy", "charge": 0}, "method": {"name": "r²SCAN supercell, relaxed in a fixed cell", "program": "dft", "known_error": "In 25 pure metals the vacancy's energy was 0.3 eV from the measured one on average and up to 1.1 eV off, and O's in twelve oxides 0.8 eV and up to 1.9; no alloy or metallic compound was checked, and of magnetic compounds only two oxides, whose O vacancies were 0.3 and 0.9 eV too high."}, "notes": ["It is in a supercell of 80 atoms that repeats every 10.1 Å.", "In the compound the chemical potential of O is at most its element's, and wherever it is lower, the vacancy costs less by as much.", "Only the neutral defect was calculated, though in a crystal with a gap a charged one may cost less.", "The remaining notes are on the crystal's structure and ground state.", "In a wide-gap oxide of Ti, V, Nb, Ta, Mo or W, the gap in r²SCAN is typically 0 to 15% below the measured edge of absorption, by our tests."], "values": {"formation_energy_with_its_atom_put_in_its_element_eV": 6.41, "the_same_with_no_atom_moved_eV": 6.57, "element_as": "O₂ molecules", "change_of_net_moment_muB": 0.0}, "structure": {"cell": {"a": 5.054, "c": 13.879}, "sites": [["Mg", "6c", 0, 0, 0.1454], ["Ti", "6c", 0, 0, 0.356], ["O", "18f", 0.0177, 0.3717, 0.92]], "relaxed_in": "r²SCAN", "starting_structure": "a measured one from the Crystallography Open Database"}, "ground_state": {"method": "r²SCAN", "program": "dft", "energy_above_hull_meV_per_atom": 0, "magnetic_order": "none"}, "notes_on_the_results": {"notes": ["Relaxing moves the nearest atoms: 2 Ti by between 0.01 Å inwards and 0.09 Å outwards; 2 Mg by 0.06 Å outwards on average.", "The crystal's gap in r²SCAN is 4.06 eV, and the vacancy leaves 2.0 electrons in it, about 3.1 eV above the valence band.", "A learned potential (PET-OMat) gave DFT its first guess, and found no other low minimum by pushing the atoms around this vacancy."]}, "run_times": {"this_property": ["The learned potential PET-OMat, relaxations of a supercell with a vacancy (79 atoms, 1 defect position): 42 s on 16 vCPUs (Intel Xeon).", "r²SCAN relaxation in a fixed cell, 2 runs (2×2×2 k-mesh): 1.8 min (80 atoms, 5 steps) and 2.8 min (79 atoms, 9 steps) on 16 vCPUs (AMD EPYC).", "r²SCAN single point, 4 runs (79 atoms): from 19 s (2×2×2 k-mesh) to 2.1 min (2×2×2 k-mesh, spin-polarised) on 16 vCPUs (AMD EPYC), summing to 5.2 min.", "r²SCAN single point, 2 runs (10 atoms): 2 s (4×4×4 k-mesh) and 3 s (200 k-points) on 4 vCPUs (AMD EPYC).", "Together these used 2.8 vCPU-hours.", "Its runs, timed or not, include those on the perfect crystal, but not any shared ones behind its element's energy."]}}